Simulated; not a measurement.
{"formula": "Cu3O2(PO4)", "space_group": "Cmc2_1", "property": "effective masses", "method": {"name": "r²SCAN without spin–orbit coupling or phonons, as the bare bands' conductivity masses, averaged over each edge's carriers at 300 K", "program": "The DFT code and BoltzTraP2 26.3.1"}, "notes": ["A carrier's mass is the harmonic mean over directions.", "The distance to the next band is the least at one k-point, among the states within 0.1 eV of the edge.", "The moments are held in their order, which a real crystal may have lost at 300 K. Another order, even of nearly the same energy, can halve or double a heavy mass.", "Values are capped at 50 mₑ. A heavier mass is only rough, and the interpolation's noise can make it far too light.", "The remaining notes are on the crystal's structure and ground state.", "r²SCAN can choose the wrong magnetic order, or give one to a crystal that really has none."], "caution": "Some of these results are doubtful; see the notes after them.", "values": {"electron_mass_mₑ": 3.4, "electron_masses_by_direction_mₑ": {"along c": 1.2, "along a": 25, "along b": "over 50"}, "electron_density_of_states_mass_mₑ": 12, "effective_density_of_conduction_states_at_300_K_per_cm3": 1.1e+21, "distance_to_the_next_conduction_band_of_its_spin_eV": 0.0, "hole_mass_mₑ": 8.8, "hole_masses_by_direction_mₑ": {"along c": 5.8, "along b": 8.7, "along a": 19}, "hole_density_of_states_mass_mₑ": 8.5, "effective_density_of_valence_states_at_300_K_per_cm3": 6.2e+20, "distance_to_the_next_valence_band_of_its_spin_eV": 0.0}, "structure": {"cell": {"a": 7.934, "b": 11.407, "c": 5.094}, "sites": [["Cu", "4a", 0, 0.012, 0], ["Cu", "8b", 0.1871, 0.3755, 0.1061], ["P", "4a", 0, 0.3013, 0.5557], ["O", "4a", 0, 0.3293, 0.8549], ["O", "4a", 0, 0.4138, 0.3742], ["O", "8b", 0.1594, 0.2364, 0.4715], ["O", "8b", 0.1604, 0.0139, 0.7471]], "relaxed_in": "r²SCAN", "starting_structure": "a calculated one from the Alexandria database"}, "ground_state": {"method": "r²SCAN", "program": "dft", "energy_above_hull_meV_per_atom": 72, "magnetic_order": "antiferromagnetic"}, "notes_on_the_results": {"notes": ["Electrons: 1.18 mₑ along c, 25.3 along a and 1400 along b, with a harmonic mean of 3.39. Their density-of-states mass, with all bands and valleys, is 12.1 mₑ. At the edge's own wavevector, the next band of its spin lies 0.02 eV higher. Among the states within 0.1 eV of the edge, that vertical distance falls to zero.", "The gap of these bands, 0.89 eV, is well under HSE06's, 2.49, but HSE06 can overstate the gaps of such compounds, so either may be the nearer.", "The magnetic cell is twice as large as the crystal's primitive cell. That folds the bands, so the next band can be the same one, brought from another wavevector.", "The remaining notes are on the crystal's structure and ground state.", "Without a U, the gap in r²SCAN of a compound with moments on an open d shell can be several times too narrow."], "on_the_method": {"known_error": "We have no test on magnets or on bands as narrow as its electrons' and holes', whose masses depend strongly on the functional, and whose real carriers often hop as small polarons."}}, "run_times": {"this_property": ["r²SCAN single point with band energies, 11 runs (40 atoms, 96 k-points, spin-polarised): from 38 s (bands at 1 k-point) to 4.3 min (bands at 160 k-points) on 16 vCPUs (AMD EPYC), summing to 33 min.", "BoltzTraP2, band interpolation and Boltzmann transport (40 atoms, 28 bands, 676 irreducible k-points): 15 s on 4 vCPUs (AMD EPYC).", "Together these used 8.8 vCPU-hours."]}}